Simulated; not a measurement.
{"formula": "Li3BaSb2", "space_group": "C2/m", "property": "refractive index and optical absorption", "method": {"name": "r²SCAN+rVV10 by independent particles, moved to HSE06's gap, without excitons, local fields, phonons or spin–orbit coupling", "program": "dft", "known_error": "In our tests on 54 crystals with direct gaps over 1.2 eV, it missed the refractive index measured below the gap by 3% on average, while Abbe numbers were about a quarter too high, and absorption near the edge was often only half the measured."}, "notes": ["Local fields, which are strong in a molecule or a molecular ion, would lower the index most along its bonds, and can halve the birefringence. If p, d or f levels of Sb form a band edge, spin–orbit coupling mixes them, which can brighten a weak or forbidden transition, though not one that parity forbids, and can shrink the spread between polarisations.", "Coordinates of k are in the reciprocal axes of the conventional cell."], "caution": "Some of these results are doubtful; see the notes after them.", "values": {"refractive_index_at_long_wavelengths": 3.11, "electronic_permittivity": 9.7, "refractive_index_at_589_nm": 3.49, "refractive_index_at_589_nm_by_polarisation": {"along b": 3.23, "at 51° from a": 3.51, "at 26° from c": 3.72}, "birefringence_at_long_wavelengths": 0.281, "birefringence_at_589_nm": 0.49, "abbe_number": null, "onset_of_direct_absorption_at_1_per_μm_eV": 1.17, "onset_above_band_gap_eV": 0.72, "onset_of_direct_absorption_at_10_per_μm_eV": 1.93, "direct_absorption_at_589_nm_per_μm": 12, "efficiency_of_an_ideal_solar_cell_0.5_μm_thick_by_direct_absorption_percent": 7.5}, "structure": {"cell": {"a": 16.964, "b": 4.766, "c": 8.394, "beta": 114.83}, "sites": [["Li", "4i", 0.0267, 0, 0.3551], ["Li", "4i", 0.3134, 0, 0.5418], ["Li", "4i", 0.3934, 0, 0.3054], ["Ba", "4i", 0.1496, 0, 0.0809], ["Sb", "4i", 0.1806, 0, 0.6693], ["Sb", "4i", 0.4799, 0, 0.8181]], "relaxed_in": "r²SCAN+rVV10", "starting_structure": "a calculated one from the Alexandria database"}, "ground_state": {"method": "r²SCAN+rVV10", "program": "dft", "energy_above_hull_meV_per_atom": 18, "magnetic_order": "none"}, "notes_on_the_results": {"notes": ["Every transition is moved up by 0.22 eV, which makes the least direct gap 0.93 eV, as in HSE06. The band gap in HSE06 is 0.44 eV, and without phonons nothing is absorbed between the two.", "The transition across r²SCAN+rVV10's least direct gap, at a point near k = (0.5, 0, −0.5), is weak: its Kane energy 2|p|²/m is 0.13 eV, as a mean over polarisations. The first transition at that point whose mean Kane energy is 1 eV or more lies 1.49 eV higher.", "Some polarisation reaches 1 per μm at 0.99 eV, and at 1.22 eV all of them do, a spread of 0.23 eV. The first polarisation lies along b and the last at 5° from a, 90° apart.", "Up to 8 eV, the mean ε₂, smoothed by 0.1 eV, has a peak of 13 at 3.0 eV.", "Light of 589 nm lies above the direct gap, so the index there is the real part of a complex one, which we haven't tested and which can change fast with the wavelength. The mean index rises by 0.4504 from 656 to 486 nm, for an Abbe number of 5.5, which doesn't count, since the crystal absorbs at or near those wavelengths.", "Sunlight (AM1.5G) offers 66.8 mA/cm² above the band gap of 0.44 eV, of which a film 500 nm thick on a mirror, with no reflection at its front, absorbs 44.6 by direct transitions. With only the radiative loss of a perfect absorber with that gap, a film's efficiency would be 7.5%. With so indirect a gap a real film also absorbs with a phonon's help, as silicon does, and could be far more efficient.", "Spin–orbit coupling, which is left out, narrows the least direct gap by 0.06 eV, and may move the onsets by as much.", "The onsets share the error of HSE06's gap. In our tests on 27 semiconductors to which it gave under 1 eV, HSE06 missed the measured gap by 0.2 eV on average.", "The remaining notes are on the crystal's structure and ground state.", "In r²SCAN+rVV10, a gap as narrow as this crystal's is often half the real one, or less."]}, "run_times": {"this_property": ["HSE06 single point with band energies, 3 runs (12 atoms, 48 k-points): from 24 s (bands at 4 k-points) to 27 s (bands at 10 k-points) on 16 vCPUs, summing to 77 s.", "r²SCAN+rVV10 single point with independent-particle optics (12 atoms, 120 k-points, 60-point k-mesh for the optics, 115 bands, k·p interpolation between the k-points): 20 s on 16 vCPUs (AMD EPYC).", "r²SCAN+rVV10 single point with independent-particle optics (12 atoms, 120 k-points, 1 k-point for the optics, 29 empty bands): 14 s on 16 vCPUs (Intel Xeon).", "Together these used 30 vCPU-minutes."]}}